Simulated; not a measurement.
{"formula": "Pr(HPO3)(H2PO2)·2H2O", "space_group": "P2_12_12_1", "property": "orbital make-up of the electronic states", "method": {"name": "r²SCAN+rVV10, with Löwdin's projections of the states", "program": "our DFT code", "known_error": "In our tests on 61 crystals, our DFT code and VASP agreed within 0.05 eV on a centre and 1 point on a share nine times in ten, but another choice of orbitals often changes a share by 10 to 60% of itself, and typically moves a centre by 0.1 eV, or by 0.3 for an early metal's d and 0.7 for a metal's p."}, "notes": ["Our DFT code projects the states on free atoms' orbitals, made orthogonal by Löwdin's method, and our own script averages over energy, so counts and shares are approximate.", "A shell's centre is the mean energy of the middle 80% of its filled states, over all its element's atoms, and its marks are the means around their 10% and 90% points. Its count includes its share of the bonds, so a formally empty shell has one too.", "What a shell has below the lowest energy that is counted, as in the 2s bands of N, O and F, is left out, so its count can be short.", "Energies are from the valence-band top, and states are counted down to −12 eV. A shell may have gaps between its marks, so its centre is a mean and needn't be a level. Weight in a distant band can pull a mark far out, and the centre too.", "The shares of the highest filled and the lowest empty state are means over any states that are degenerate with them. Those within 0.3 eV can differ, since a flatter band nearby can outweigh that state.", "The rest of the states lies in shells that aren't named, such as most elements' outer s, or in no orbital, as between the atoms. Most metals' empty p shells aren't projected on, so their neighbours' counts and shares take in part of that weight.", "The d shell of Pr is wide enough to take in part of the neighbours' states, so its weight in the filled states can be too high.", "The remaining notes are on the crystal's structure and ground state.", "Pr is calculated as trivalent, with its 4f electrons held in the core, so their moment and levels are left out. Its PAW file is pslibrary's, regenerated with an added f projector that was set by agreement with VASP.", "Pr's filled 4f level can really lie above the anions' bands, and narrow the gap greatly.", "The gap in r²SCAN+rVV10 is usually too narrow, unless a real 4f level lies inside it."], "structure": {"cell": {"a": 6.6, "b": 7.153, "c": 16}, "sites": [["Pr", "4a", 0.1518, 0.16, 0.2285], ["H", "4a", -0.0198, 0.3476, 0.481], ["H", "4a", 0.0528, 0.7611, 0.5847], ["H", "4a", 0.142, 0.3018, 0.6163], ["H", "4a", 0.1994, 0.5576, 0.9876], ["H", "4a", 0.2103, 0.0059, 0.9113], ["H", "4a", 0.2365, 0.8485, 0.5351], ["H", "4a", 0.2354, 0.7801, 0.4042], ["P", "4a", 0.1452, 0.3997, 0.43], ["P", "4a", 0.1952, 0.3414, 0.6995], ["O", "4a", -0.0046, 0.8737, 0.7514], ["O", "4a", 0.0914, 0.5775, 0.3837], ["O", "4a", 0.1586, 0.4914, 0.1985], ["O", "4a", 0.1765, 0.8246, 0.2304], ["O", "4a", 0.1746, 0.13, 0.9321], ["O", "4a", 0.1727, 0.8406, 0.5904], ["O", "4a", 0.2069, 0.2316, 0.3785]], "relaxed_in": "r²SCAN+rVV10", "starting_structure": "a measured one from the Crystallography Open Database"}, "values": {"filled_shells": {"Pr 5d": {"electrons_per_atom": 1.1, "centre_eV": -3.13, "lower_mark_eV": -5.8, "upper_mark_eV": -1.0}, "H 1s": {"electrons_per_atom": 0.7, "centre_eV": -4.76, "lower_mark_eV": -8.3, "upper_mark_eV": -0.6}, "P 3p": {"electrons_per_atom": 1.7, "centre_eV": -4.89, "lower_mark_eV": -7.3, "upper_mark_eV": -3.3}, "O 2p": {"electrons_per_atom": 5.0, "centre_eV": -2.52, "lower_mark_eV": -6.1, "upper_mark_eV": -0.6}}, "shares_within_0.3_eV_of_the_valence_band_top_percent": {"O 2p": 94, "H 1s": 2, "Pr 5d": 2, "the rest": 2}, "shares_within_0.3_eV_of_the_conduction_band_bottom_percent": {"P 3p": 25, "H 1s": 22, "Pr 5d": 9, "O 2p": 6, "the rest": 38}, "shares_of_the_highest_filled_state_percent": {"O 2p": 97, "Pr 5d": 1, "the rest": 2}, "shares_of_the_lowest_empty_state_percent": {"P 3p": 25, "H 1s": 24, "O 2p": 7, "Pr 5d": 4, "the rest": 39}}, "ground_state": {"method": "r²SCAN+rVV10", "program": "our DFT code", "energy_above_hull_meV_per_atom": 43, "magnetic_order_without_4f_moments": "none"}, "run_times": {"this_property": ["Our DFT code, r²SCAN+rVV10 single point with density of states (68 atoms, 48 k-points, 288-point k-mesh for the density of states): 4.8 min on 16 vCPUs (AMD EPYC)."]}}